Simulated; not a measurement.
{"formula": "AuCdSb", "space_group": "F-43m", "property": "Mössbauer parameters", "of": {"nucleus": "121Sb"}, "method": {"name": "r²SCAN", "program": "dft", "known_error": "In our tests its isomer shifts missed 16 measured ones by 0.5 mm/s on average, and its quadrupole couplings missed 83 measured ones of various elements, three of them Sb's, by 10% in the median."}, "notes": ["The parameters are for atoms at rest. Velocities are for the γ ray of 37.13 keV.", "The isomer shift is against InSb, from the density at the nucleus by a straight line that is fitted to the measured shifts of 16 sites. In our tests that line put InSb itself at +0.47 mm/s, and not at zero. How well it ranks similar crystals hasn't been tested.", "The values leave out spin–orbit coupling."], "values": {"sites": {"Sb": {"isomer_shift_mm_per_s": -1.55, "quadrupole_coupling_mm_per_s": 0}}}, "structure": {"cell": {"a": 6.605}, "sites": [["Au", "4a", 0, 0, 0], ["Cd", "4c", 0.25, 0.25, 0.25], ["Sb", "4d", 0.75, 0.75, 0.75]], "relaxed_in": "r²SCAN", "starting_structure": "a calculated one from the Materials Project"}, "ground_state": {"method": "r²SCAN", "program": "dft", "energy_above_hull_meV_per_atom": 8, "magnetic_order": "none"}, "notes_on_the_results": {"notes": ["By Löwdin's projections, Sb's valence shell holds 1.87 s and 3.96 p electrons. These counts move charge from anions to cations, so they compare only between sites with like neighbours, and to about 0.03 electron. In a few test crystals an s electron was worth about −19 mm/s of shift, and a p electron +1."]}, "run_times": {"this_property": ["r²SCAN single point with electric field gradients, 2 runs (3 atoms): 15 s (5,488 k-points) and 28 s (24×24×24 k-mesh) on 4 vCPUs (AMD EPYC).", "r²SCAN single point (3 atoms, 14×14×14 k-mesh): 14 s on 4 vCPUs (AMD EPYC).", "Together these used 3.8 vCPU-minutes."]}}